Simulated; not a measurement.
{"formula": "Ba5Tm8Zn4O21", "space_group": "I4/m", "property": "electric field gradients and quadrupole couplings", "method": {"name": "r²SCAN", "program": "our DFT code", "known_error": "In our tests on 74 crystals, 83 quadrupole couplings of various elements lay typically 10% from the measured ones, and within 25% four times in five, though small ones can be far off."}, "notes": ["The gradients are for atoms at rest. Vzz is the tensor's principal value of largest size. A coupling is the size of eQVzz/h, for the isotope's tabulated quadrupole moment Q (Stone, IAEA, INDC(NDS)-0833, 2021). A site's number counts its element's sites in the structure's order.", "Any hyperfine field from the 4f moments of Tm is left out.", "The remaining notes are on the crystal's structure and ground state.", "Tm is calculated as trivalent, with its 4f electrons held in the core, so their moment and levels are left out. Its PAW file is pslibrary's, regenerated with an added f projector that was set by agreement with VASP.", "Tm's empty 4f level may really lie below the conduction band, and narrow the gap.", "The gap in r²SCAN is usually too narrow, unless a real 4f level lies inside it."], "caution": "Some of these results are doubtful; see the notes after them.", "values": {"sites": {"Ba1": {"Vzz_1e21_V_per_m2": -8.79, "asymmetry": 0.0, "isotope": "137Ba", "quadrupole_coupling_size_MHz": 50.1, "highest_NQR_line_MHz": 25.1}, "Ba2": {"Vzz_1e21_V_per_m2": 6.49, "asymmetry": 0.17, "isotope": "137Ba", "quadrupole_coupling_size_MHz": 37.0, "highest_NQR_line_MHz": 18.6}, "Tm1": {"Vzz_1e21_V_per_m2": null}, "Tm2": {"Vzz_1e21_V_per_m2": null}, "Zn": {"Vzz_1e21_V_per_m2": 4.03, "asymmetry": 0.29, "Vzz_axis": "at right angles to c", "isotope": "67Zn", "quadrupole_coupling_size_MHz": 11.9, "highest_NQR_line_MHz": 3.51}, "O1": {"Vzz_1e21_V_per_m2": -0.82, "asymmetry": 0.0, "isotope": "17O", "quadrupole_coupling_size_MHz": 0.507, "highest_NQR_line_MHz": 0.152}, "O2": {"Vzz_1e21_V_per_m2": 3.33, "asymmetry": 0.31, "isotope": "17O", "quadrupole_coupling_size_MHz": 2.06, "highest_NQR_line_MHz": 0.608}, "O3": {"Vzz_1e21_V_per_m2": 1.74, "asymmetry": 0.72, "isotope": "17O", "quadrupole_coupling_size_MHz": 1.08, "highest_NQR_line_MHz": 0.299}, "O4": {"Vzz_1e21_V_per_m2": 2.69, "asymmetry": 0.5, "isotope": "17O", "quadrupole_coupling_size_MHz": 1.67, "highest_NQR_line_MHz": 0.478}}}, "structure": {"cell": {"a": 13.587, "c": 5.64}, "sites": [["Ba", "2a", 0, 0, 0], ["Ba", "8h", 0.1402, 0.4637, 0], ["Tm", "8h", 0.1683, 0.7524, 0], ["Tm", "8h", 0.3579, 0.5881, 0], ["Zn", "8h", 0.0404, 0.2492, 0], ["O", "2b", 0, 0, 0.5], ["O", "8h", 0.0395, 0.6301, 0], ["O", "16i", 0.0486, 0.8228, 0.2508], ["O", "16i", 0.1484, 0.2569, 0.2489]], "relaxed_in": "r²SCAN", "starting_structure": "a measured one from the Crystallography Open Database"}, "ground_state": {"method": "r²SCAN", "program": "our DFT code", "energy_above_hull_meV_per_atom": 0, "magnetic_order_without_4f_moments": "none"}, "notes_on_the_results": {"notes": ["In 10²¹ V/m², Vzz comes out as +3.81 (asymmetry 0.15) at Tm1 and +9.09 (asymmetry 0.92) at Tm2. That isn't given as a value, since the 4f electrons are frozen as a round shell, which leaves out their own gradient.", "Where the asymmetry is near 1, Vzz's sign and axis say little."]}, "run_times": {"this_property": ["Our DFT code, r²SCAN single point with electric field gradients (38 atoms, 81 k-points): 13 s on 16 vCPUs (AMD EPYC)."]}}